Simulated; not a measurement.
{"formula": "Mn3Sn2S2", "space_group": "R-3m", "property": "magnetic moments under pressure", "method": {"name": "r²SCAN, from cells of slightly less and more volume with the shape and atoms relaxed, at 0 K", "program": "dft", "known_error": "In our tests of r²SCAN on three strongly magnetic metals, the net moment's fall with pressure was within 12% of the measured one in two of them, but three times too small in YFe₂, and in 29 crystals whose d ln m/d ln V was 1 or more, another meta-GGA found no magnetic order in half, and typically differed by a factor of two in the rest."}, "notes": ["r²SCAN can give V, Cr or Mn moments that are too large, or that the real metal lacks, and may then make it far too soft. In one test, on ten metals in which a third or more of the atoms were of those elements and had at least 1 μB, three bulk moduli were 24 to 43% below the measured ones, and the rest within 18%.", "The values leave out spin–orbit coupling.", "The remaining notes are on the crystal's structure and ground state.", "r²SCAN can give a metal moments that are too large, or that the real one lacks, and can choose the wrong order.", "r²SCAN's large moments on Mn made several metals' volumes over 5% too large in our tests."], "caution": "The crystal's structure or ground state is in some doubt; see the notes after the results.", "structure": {"cell": {"a": 5.918, "c": 13.433}, "sites": [["Mn", "9d", 0.5, 0, 0.5], ["Sn", "3a", 0, 0, 0], ["Sn", "3b", 0, 0, 0.5], ["S", "6c", 0, 0, 0.2814]], "relaxed_in": "r²SCAN", "starting_structure": "a calculated one from the Alexandria database"}, "values": {"log_moment_slope_with_log_volume": 0.77, "hydrostatic_bulk_modulus_GPa": 41.9}, "ground_state": {"method": "r²SCAN", "program": "dft", "energy_above_hull_meV_per_atom": 239, "magnetic_order": "ferromagnetic", "kind_of_order_is_decided_in_this_method": false}, "notes_on_the_results": {"notes": ["With 2% less and more volume (steps of 0.02 in ln V), and the shape and atoms relaxed, in the same magnetic order, the pressure changes by +0.80 and −0.88 GPa, which is a bulk modulus of 41.9 GPa. Each 1% of volume changes a by 0.45% and c by 0.10%.", "The integral of the spin density's size, which is 1.75 μB per atom, changes by −1.67% when squeezed and by +1.41% when stretched, so d ln m/d ln V is 0.77. The net moment changes by −0.166 and +0.104 μB per formula unit.", "The remaining notes are on the crystal's structure and ground state.", "The magnetic order is undecided, since the lowest states are too close to rank with confidence."]}, "run_times": {"this_property": ["r²SCAN relaxation in a fixed cell, 5 runs (7 atoms, 9×9×9 k-mesh, spin-polarised): from 8 s (2 steps) to 19 s (3 steps) on 16 vCPUs, summing to 75 s."]}}